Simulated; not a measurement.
{"formula": "Ca2MnO3Cl", "space_group": "P4/nmm", "property": "one free layer's structure and bands, and the energy to peel it off the crystal", "method": {"name": "r²SCAN+U+rVV10 (U = 1.7 eV on Mn), with HSE06 for the gap that is marked so", "program": "dft", "known_error": "Layers with moments or a Hubbard U are all but untested against measurement, and in our tests of r²SCAN+rVV10 on others its exfoliation energies lay within the wide scatter of measurements for three crystals and 35% under the one measurement for a fourth, the gaps of 11 monolayers were on average a fifth narrower than tunnelling spectra give on a substrate (which itself narrows them), and the ionisation energies of three dichalcogenides were within 0.15 eV of the usual values on a substrate, so that with the narrow gaps their affinities came out 0.4 to 0.6 eV too large, while wide-gap BN's ionisation energy was 1.5 eV too small. Those tests were all without HSE06."}, "notes": ["The gap is called direct or indirect in the zone of the layer's magnetic cell.", "Here k is in the reciprocal vectors of the layer's cell.", "The layer's gap and levels depend on the Hubbard U, and on the program: in our tests on three such layers, two programs' gaps differed by 0.03 to 0.5 eV.", "The layer's values leave out spin–orbit coupling.", "The free layer keeps the order of spins that it has within the crystal, and no other was tried.", "The layer was relaxed with about 14 Å of vacuum between its images, keeping its symmetry, and wasn't tested for distortions or unstable vibrations. Its cell is converged to about 0.3% by its stress, with any steps made between relaxations in fixed cells.", "The space group and the ground state are the bulk crystal's, as are the sizes of the errors in the later notes, though their warnings about the method hold for the layer too.", "The remaining notes are on the crystal's structure and ground state.", "In our tests on oxides, the gap in r²SCAN with a U missed measured ones by 0.5 eV on average, and was about as often too wide as too narrow.", "r²SCAN+U+rVV10 can choose the wrong magnetic order, or give one to a crystal that really has none."], "caution": "Some of these results are doubtful; see the notes after them.", "values": {"exfoliation_energy_meV_per_Å2": 24.6, "exfoliation_energy_meV_per_atom": 24, "layer_band_gap_eV": 1.48, "layer_gap_is_direct": null, "layer_least_direct_gap_eV": 1.55, "layer_least_direct_gap_at": "Γ", "layer_band_gap_hse06_eV": 2.98, "layer_ionisation_energy_eV": 5.83, "layer_electron_affinity_eV": 4.35, "layer_magnetic_order": "antiferromagnetic", "layer_thickness_between_outermost_nuclei_Å": 12.07, "layer_strain_when_freed_percent": -0.4, "layer_spacing_in_the_crystal_Å": 14.14, "shortest_contact_between_layers_Å": 3.4}, "structure": {"free_layer": {"layer_group_in_its_standard_setting": "p4/nmm", "cell": {"a": 5.259, "b": 5.259, "gamma": 90.0}, "columns": ["element", "x", "y", "height_Å", "moment_within_its_sphere_μB"], "atoms": [["Ca", 0.0, 0.0, -4.781, 0.0], ["Ca", 0.5, 0.5, -4.781, 0.0], ["Ca", 0.0, 0.0, -1.228, -0.01], ["Ca", 0.5, 0.5, -1.228, 0.01], ["Ca", 0.0, 0.5, 1.228, -0.01], ["Ca", 0.5, 0.0, 1.228, 0.01], ["Ca", 0.0, 0.5, 4.781, 0.0], ["Ca", 0.5, 0.0, 4.781, 0.0], ["Mn", 0.0, 0.5, -3.003, -3.12], ["Mn", 0.5, 0.0, -3.003, 3.12], ["Mn", 0.0, 0.0, 3.003, -3.12], ["Mn", 0.5, 0.5, 3.003, 3.12], ["O", 0.25, 0.25, -3.288, 0.0], ["O", 0.25, 0.75, -3.288, 0.0], ["O", 0.75, 0.25, -3.288, 0.0], ["O", 0.75, 0.75, -3.288, 0.0], ["O", 0.0, 0.5, -0.985, -0.12], ["O", 0.5, 0.0, -0.985, 0.12], ["O", 0.0, 0.0, 0.985, -0.12], ["O", 0.5, 0.5, 0.985, 0.12], ["O", 0.25, 0.25, 3.288, 0.0], ["O", 0.25, 0.75, 3.288, 0.0], ["O", 0.75, 0.25, 3.288, 0.0], ["O", 0.75, 0.75, 3.288, 0.0], ["Cl", 0.0, 0.5, -6.034, -0.02], ["Cl", 0.5, 0.0, -6.034, 0.02], ["Cl", 0.0, 0.0, 6.034, -0.02], ["Cl", 0.5, 0.5, 6.034, 0.02]], "relaxed_in": "r²SCAN+U+rVV10 (U = 1.7 eV on Mn)"}, "bulk_crystal": {"origin_choice": 2, "cell": {"a": 3.734, "c": 14.142}, "sites": [["Ca", "2c", 0.25, 0.25, 0.0869], ["Ca", "2c", 0.25, 0.25, 0.3376], ["Mn", "2c", 0.25, 0.25, 0.7883], ["O", "2c", 0.25, 0.25, 0.9306], ["O", "4f", 0.75, 0.25, 0.2317], ["Cl", "2c", 0.25, 0.25, 0.5781]], "relaxed_in": "r²SCAN+U+rVV10 (U = 1.7 eV on Mn)", "starting_structure": "a guess, made by putting other elements into a structure that a learned potential had relaxed, and scaling its cell"}}, "ground_state": {"method": "r²SCAN+U+rVV10", "program": "dft", "energy_above_hull_meV_per_atom": 33, "magnetic_order": "antiferromagnetic"}, "notes_on_the_results": {"notes": ["The layer's gap comes out indirect, with its valence top at a point near k = (0.5, 0.37) and its conduction bottom at Γ, but by under 0.1 eV, too little for the method to settle.", "In HSE06, by the DFT code, at the same positions and without spin–orbit coupling, the layer's gap is 2.98 eV. The crystal's gap in HSE06 is 2.89 eV.", "The cell given is the layer's magnetic one, with 2 times the area of its chemical cell.", "Another pattern of opposed spins may be lower in the crystal.", "Its electrons with a Hubbard U keep the orbitals that they fill in the crystal.", "The shortest contact between the crystal's layers is Ca–Cl, which may be partly a chemical bond, unlike those in the van der Waals crystals of our tests.", "The longer bonds between the layers would make the crystal count as three-dimensional if all were about 0.1 Å shorter, so calling it layered says little about how firmly the layers hold.", "The remaining notes are on the crystal's structure and ground state.", "In rougher runs, whose k-points may differ, another magnetic order lies only 1.1 meV per Mn below the one that is given, and has a gap in r²SCAN+U+rVV10 that is about 0.6 eV narrower."]}, "run_times": {"this_property": ["r²SCAN+U+rVV10 single point, 9 runs (28 atoms, spin-polarised): from 12 s (50 k-points) to 59 s (25 k-points, cell with vacuum) on 16 vCPUs (Intel Xeon), summing to 4.3 min.", "r²SCAN+U+rVV10 relaxation in a fixed cell, 4 runs (28 atoms, 25 k-points, spin-polarised, cell with vacuum): from 58 s (5 steps) to 97 s (6 steps) on 16 vCPUs (Intel Xeon), summing to 5.2 min.", "r²SCAN+U+rVV10 single point with band energies, 2 runs (28 atoms, 25 k-points, spin-polarised, cell with vacuum): 1.8 min (bands at 15 k-points) and 2.9 min (bands at 42 k-points) on 16 vCPUs (Intel Xeon).", "HSE06 single point with band energies (28 atoms, 16 k-points, bands at 3 k-points, spin-polarised, cell with vacuum): 83 s on 32 vCPUs (Intel Xeon).", "HSE06 single point with band energies (28 atoms, 16 k-points, bands at 2 k-points, spin-polarised): 56 s on 16 vCPUs (Intel Xeon).", "Together these used 4.8 vCPU-hours."]}}